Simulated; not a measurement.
{"formula": "V2CoPt2", "space_group": "C2/m", "property": "orbital make-up of the electronic states", "method": {"name": "r²SCAN, with Löwdin's projections of the states", "program": "our DFT code", "known_error": "In our tests on 61 crystals, our DFT code and VASP agreed within 0.05 eV on a centre and 1 point on a share nine times in ten, but another choice of orbitals often changes a share by 10 to 60% of itself, and typically moves a centre by 0.1 eV, or by 0.3 for an early metal's d and 0.7 for a metal's p."}, "notes": ["Our DFT code projects the states on free atoms' orbitals, made orthogonal by Löwdin's method, and our own script averages over energy, so counts and shares are approximate.", "A shell's centre is the mean energy of the middle 80% of its filled states, over all its element's atoms, and its marks are the means around their 10% and 90% points. Its count includes its share of the bonds, so a formally empty shell has one too.", "Energies are from the Fermi level, and states are counted down to −12 eV, or −17 for V 3d. A shell may have gaps between its marks, so its centre is a mean and needn't be a level. Weight in a distant band can pull a mark far out, and the centre too.", "Densities of states are of both spins, and are converged to about 5%, except beside narrow peaks and in dips. Those at the Fermi level are averaged over about 0.1 eV, so beside a steep edge they take in its tail.", "The rest of the states lies in shells that aren't named, such as most elements' outer s, or in no orbital, as between the atoms. Most metals' empty p shells aren't projected on, so their neighbours' counts and shares take in part of that weight.", "These states are calculated without spin–orbit coupling, which would split Pt 5d.", "The remaining notes are on the crystal's structure and ground state.", "r²SCAN puts the magnetic metals Cr, Fe and Co too low in energy beside many of their compounds, so one that has been made can seem unstable, most of all where that element is among its competing phases.", "r²SCAN can give a metal moments that are too large, or that the real one lacks, and can choose the wrong order."], "caution": "The crystal's structure or ground state is in some doubt; see the notes after the results.", "values": {"filled_shells": {"V 3d": {"electrons_per_atom": 3.9, "centre_eV": -2.08, "lower_mark_eV": -5.3, "upper_mark_eV": -0.4}, "Co 3d": {"electrons_per_atom": 7.7, "centre_eV": -2.26, "lower_mark_eV": -4.6, "upper_mark_eV": -0.7}, "Pt 5d": {"electrons_per_atom": 8.9, "centre_eV": -4.29, "lower_mark_eV": -6.0, "upper_mark_eV": -1.8}}, "states_at_the_fermi_level_per_eV_per_atom": 0.68, "mean_states_per_eV_per_atom_in_ranges_from_the_fermi_level": {"−1.5 to 0 eV": 1.05, "−0.3 to 0 eV": 0.54, "0 to 0.3 eV": 0.77, "0 to 1.5 eV": 1.09}, "shares_at_the_fermi_level_percent": {"V 3d": 60, "Co 3d": 15, "Pt 5d": 15, "the rest": 10}, "states_at_the_fermi_level_per_eV_per_atom_of_its_element": {"V 3d": 1.01, "Co 3d": 0.52, "Pt 5d": 0.25}}, "structure": {"cell": {"a": 8.532, "b": 3.799, "c": 5.934, "beta": 134.48}, "sites": [["V", "4i", 0.4121, 0, 0.6225], ["Co", "2a", 0, 0, 0], ["Pt", "4i", 0.2045, 0, 0.7949]], "relaxed_in": "r²SCAN", "starting_structure": "a calculated one from the Alexandria database"}, "ground_state": {"method": "r²SCAN", "program": "our DFT code", "energy_above_hull_meV_per_atom": 116, "magnetic_order": "antiferromagnetic"}, "notes_on_the_results": {"notes": ["Within 1.5 eV of the Fermi level the density of states, per eV and atom and averaged over about 0.1 eV, is highest (1.62) at +1.15 eV. Within 1.5 eV of the Fermi level it is lowest (0.50) at −0.15 eV.", "The remaining notes are on the crystal's structure and ground state.", "In its magnetic order, a distortion strains the crystal by up to 0.3% and shifts atoms by up to 0.02 Å, which is averaged out in the structure that is given."]}, "run_times": {"this_property": ["Our DFT code, r²SCAN single point with density of states (10 atoms, 384 k-points, 2,475-point k-mesh for the density of states, spin-polarised): 1.8 min on 16 vCPUs (AMD EPYC)."]}}